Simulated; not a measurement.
{"material": "TiNi on 3C-SiC(110)", "family": "contacts to silicon carbide", "design": {"semiconductor": "3C-SiC", "face": "(110)", "contact": "TiNi"}, "name": "TiNi on 3C-SiC(110)", "semiconductor": "3C-SiC", "semiconductor_face": "(110)", "contact": "TiNi", "contact_structure": "relaxed from COD 9010010", "contact_space_group": "P2_1/m", "spin": "none, so any magnetic order is left out", "terminating_element": null, "segregated_element": null, "method": "Periodic cells of alternating semiconductor and contact, each with two interfaces and its own orientation of the contact, which takes the strain. The learned potential PET-MAD chose each cell's endings and arrangement. Our DFT code then relaxed all but the semiconductor's middle in r²SCAN (PAW, 480 eV). A barrier joins r²SCAN's Fermi level to the bulk's HSE06 band edges through the electrostatic potential in that middle, with spin–orbit coupling in the valence edge. It and the interface energy are means of the cell's two interfaces. The interface energy is against the bulk semiconductor and the strained contact, whose strain energy is the learned potential's, at the chemical potentials given, which are in the middle of any range that is left free, and against the pure element for any added atoms. That with no reservoir has each cell at the potentials that favour it least, of those that the two crystals allow. A relaxation has settled once its forces are under 0.12 eV/Å and the next step promises under 0.03 eV, or once they are under 0.35 eV/Å and two steps have gained under 0.03 eV.", "check_against_measurements": {"summary": "This method failed its comparison with measurements on such contacts. Against 8 published barriers of cleanly laid or reacted contacts on bare 6H-SiC, it was 0.39 eV off (root mean square), and 0.18 eV too high on average. Seven more, on oxygen-covered 3C-SiC, were 0.71 eV too low. Over all 15, the difference between two contacts was 0.51 eV off, which is worse than the 0.41 eV of predicting none, and had the right sign in only 12 of 23 pairs that differ by 0.2 eV or more. Most compounds, and interface energies, are unchecked. The calculated gaps are 0.11 to 0.14 eV under the measured ones in Hara's thesis (Kyoto University). So these values are this method's, and aren't known to be a real contact's.", "properties": {}}, "notes": ["with one cell, the barrier is that of the arrangement found, and another search could give a different one", "every interface is clean and at 0 K; the search lets the outer 3 to 4 Å of each crystal mix, which for a reactive metal can take up most or all of the contact, as that may be only 11 Å thick", "the search is short and can miss the lowest arrangement, and the barriers have no image lowering or band bending", "the k-mesh is shifted to leave out the zone's centre, so states at a band's very edge aren't sampled; a negative barrier means that the Fermi level lies in the band, and its size is rough", "VASP supplied the band edges' small steps from the k-mesh to the true extrema, and the spin–orbit shift"], "electron_barrier_eV": 0.48, "hole_barrier_eV": 1.74, "hse06_band_gap_eV": 2.22, "interface_energy_J_per_m2": 1.46, "interface_energy_with_no_reservoir_J_per_m2": 1.87, "values_are": "means over the cells", "cells_without_a_result": 0, "barrier_standard_error_eV": 0.27, "barrier_standard_error_is": "from the 0.27 eV by which such a contact's cells usually scatter", "chemical_potentials_against_the_elements_eV": {"Si": -0.36, "C": -0.36, "Ti": -0.41, "Ni": -0.41}, "cells": [{"contact_face": "(011)", "contact_strains_percent": [0.2, -0.1], "area_angstrom2": 53.6, "formula": "C50Ni25Si48Ti30", "electron_barrier_eV": 0.48, "hole_barrier_eV": 1.74, "interface_energy_J_per_m2": 1.46, "rough_electron_barriers_at_the_semiconductors_upper_and_lower_faces_from_the_field_in_its_middle_eV": [0.58, 0.38], "k_mesh": [4, 4, 1], "largest_force_eV_per_angstrom": 0.057, "relaxation_settled": true, "thickest_mixed_layer_angstrom": 0.1, "contact_atoms": 55, "contact_atoms_over_3.6_angstrom_from_the_semiconductors": 33, "structure_from_the_learned_potential": {"lattice_angstrom": [[6.157, 4.354, 0.0], [-6.157, 4.354, 0.0], [2.587, -0.1, 32.942]], "species": ["Ti", "Ti", "Ti", "Ti", "Ti", "Ti", "Ni", "Ni", "Ni", "Ni", "Ni", "Ni", "Ti", "Ti", "Ti", "Ti", "Ti", "Ti", "Ni", "C", "Si", "C", "C", "Si", "Si", "Si", "C", "C", "Si", "Si", "C", "C", "C", "Si", "Si", "Si", "C", "Si", "C", "Si", "C", "Si", "C", "Si", "C", "Si", "C", "Si", "C", "Si", "C", "Si", "C", "Si", "C", "Si", "C", "Si", "C", "Si", "C", "Si", "C", "Si", "C", "Si", "C", "Si", "C", "Si", "C", "Si", "C", "Si", "C", "Si", "C", "Si", "C", "Si", "C", "Si", "C", "Si", "C", "Si", "C", "Si", "C", "Si", "C", "Si", "C", "Si", "C", "Si", "C", "Si", "C", "Si", "C", "C", "C", "Si", "Si", "C", "Si", "C", "Si", "Si", "Si", "Si", "C", "C", "C", "C", "Ti", "C", "Ti", "Ti", "Ti", "Ti", "Ti", "Ni", "Ni", "Ni", "Ni", "Ni", "Ni", "Ti", "Ti", "Ti", "Ti", "Ti", "Ti", "Ni", "Ni", "Ni", "Ni", "Ni", "Ni", "Ti", "Ti", "Ti", "Ti", "Ti", "Ti", "Ni", "Ni", "Ni", "Ni", "Ni", "Ni"], "cartesian_positions_angstrom": [[0.673, 4.608, -13.66], [0.647, 7.477, -13.518], [0.82, 1.73, -13.425], [-2.683, 4.555, -13.402], [3.38, 6.019, -13.182], [3.608, 3.159, -13.223], [-0.956, 5.862, -12.248], [5.217, 4.771, -12.163], [-0.908, 3.205, -12.18], [-4.604, 4.407, -11.713], [1.561, 3.502, -11.657], [1.478, 6.014, -11.328], [-3.037, 6.125, -10.62], [-2.856, 3.13, -10.546], [-0.264, 7.495, -10.504], [-0.004, 1.787, -10.431], [3.304, 4.585, -10.339], [-0.255, 4.604, -10.218], [-4.589, 4.552, -9.235], [3.116, 3.3, -8.536], [1.526, 6.485, -8.527], [-0.017, 3.254, -8.512], [-3.119, 3.275, -8.443], [-1.574, 2.2, -8.415], [-1.532, 6.557, -8.427], [1.575, 2.288, -8.404], [0.026, 7.648, -8.433], [1.535, 5.406, -6.963], [3.087, 4.34, -6.965], [-0.006, 4.328, -6.96], [1.546, 1.095, -6.907], [-1.53, 5.426, -6.924], [4.605, 5.432, -6.913], [-3.08, 4.358, -6.915], [0.001, 0.016, -6.912], [1.538, 6.523, -5.401], [-0.001, 3.264, -5.4], [-1.535, 6.532, -5.382], [-3.08, 3.262, -5.388], [-1.543, 2.179, -5.376], [3.082, 3.266, -5.405], [1.543, 2.188, -5.373], [0.003, 7.619, -5.388], [-3.079, 4.354, -3.848], [1.539, 5.442, -3.848], [0.0, 0.0, -3.848], [-1.539, 5.442, -3.848], [0.0, 4.354, -3.848], [-1.539, 1.088, -3.848], [3.079, 4.354, -3.848], [1.539, 1.088, -3.848], [-1.539, 6.531, -2.309], [-3.079, 3.265, -2.309], [1.539, 2.177, -2.309], [0.0, 7.619, -2.309], [1.539, 6.531, -2.309], [0.0, 3.265, -2.309], [-1.539, 2.177, -2.309], [3.079, 3.265, -2.309], [-6.157, 4.354, -0.77], [-1.539, 5.442, -0.77], [3.079, 4.354, -0.77], [1.539, 1.088, -0.77], [-3.079, 4.354, -0.77], [1.539, 5.442, -0.77], [0.0, 4.354, -0.77], [-1.539, 1.088, -0.77], [1.539, 2.177, 0.77], [0.0, 7.619, 0.77], [-1.539, 2.177, 0.77], [3.079, 3.265, 0.77], [-1.539, 6.531, 0.77], [-3.079, 3.265, 0.77], [1.539, 6.531, 0.77], [0.0, 3.265, 0.77], [3.079, 4.354, 2.309], [1.539, 1.088, 2.309], [0.0, 4.354, 2.309], [-1.539, 1.088, 2.309], [-6.157, 4.354, 2.309], [-1.539, 5.442, 2.309], [-3.079, 4.354, 2.309], [1.539, 5.442, 2.309], [-1.539, 2.177, 3.848], [3.079, 3.265, 3.848], [1.539, 6.531, 3.848], [0.0, 3.265, 3.848], [1.539, 2.177, 3.848], [0.0, 7.619, 3.848], [-1.539, 6.531, 3.848], [-3.079, 3.265, 3.848], [0.002, 4.352, 5.378], [-1.541, 1.091, 5.41], [-3.077, 4.358, 5.374], [1.538, 5.436, 5.367], [3.082, 4.349, 5.396], [-4.616, 5.445, 5.412], [-0.007, 0.004, 5.388], [-1.537, 5.442, 5.395], [1.528, 6.525, 6.899], [-3.094, 3.244, 6.884], [0.003, 3.25, 6.905], [-0.012, 7.604, 6.926], [-1.541, 6.5, 6.964], [1.545, 2.18, 6.972], [3.102, 3.254, 6.962], [-1.536, 2.184, 6.969], [1.542, 5.409, 8.348], [-3.112, 4.358, 8.381], [0.006, 0.009, 8.428], [-0.008, 4.378, 8.425], [3.099, 4.427, 8.454], [-1.563, 5.375, 8.48], [1.532, 1.121, 8.548], [-1.516, 1.166, 8.55], [-0.0, 7.636, 10.0], [1.318, 2.781, 10.109], [3.097, 3.712, 10.224], [1.585, 5.989, 10.286], [-1.73, 6.343, 10.352], [-1.705, 3.28, 10.324], [-4.486, 4.444, 10.542], [4.79, 4.799, 10.621], [0.056, 4.548, 11.551], [-0.059, 2.01, 11.851], [0.062, 7.162, 11.906], [2.575, 4.309, 12.099], [-3.561, 2.921, 12.193], [-3.733, 6.056, 12.239], [-1.884, 4.521, 13.121], [-1.943, 1.598, 13.417], [-1.822, 7.336, 13.454], [-5.288, 4.513, 13.482], [1.016, 5.891, 13.663], [0.9, 3.091, 13.71], [-3.49, 5.862, 14.734], [2.68, 4.386, 14.717], [-3.513, 3.186, 14.706], [-1.053, 3.11, 15.246], [-1.001, 5.797, 15.25], [5.127, 4.5, 15.219], [0.698, 1.558, 16.341], [0.712, 4.45, 16.498], [0.692, 7.408, 16.349], [3.509, 2.995, 16.592], [3.473, 5.937, 16.515], [-2.626, 4.482, 16.72], [-0.904, 6.047, 17.787], [5.23, 4.48, 17.751], [-0.953, 2.87, 17.777], [1.55, 2.88, 18.272], [1.565, 6.016, 18.202], [-4.597, 4.548, 18.29]]}, "structure_relaxed_in_r2scan": {"lattice_angstrom": [[6.157, 4.354, 0.0], [-6.157, 4.354, 0.0], [2.639, -0.155, 32.964]], "species": ["Ti", "Ti", "Ti", "Ti", "Ti", "Ti", "Ni", "Ni", "Ni", "Ni", "Ni", "Ni", "Ti", "Ti", "Ti", "Ti", "Ti", "Ti", "Ni", "C", "Si", "C", "C", "Si", "Si", "Si", "C", "C", "Si", "Si", "C", "C", "C", "Si", "Si", "Si", "C", "Si", "C", "Si", "C", "Si", "C", "Si", "C", "Si", "C", "Si", "C", "Si", "C", "Si", "C", "Si", "C", "Si", "C", "Si", "C", "Si", "C", "Si", "C", "Si", "C", "Si", "C", "Si", "C", "Si", "C", "Si", "C", "Si", "C", "Si", "C", "Si", "C", "Si", "C", "Si", "C", "Si", "C", "Si", "C", "Si", "C", "Si", "C", "Si", "C", "Si", "C", "Si", "C", "Si", "C", "Si", "C", "C", "C", "Si", "Si", "C", "Si", "C", "Si", "Si", "Si", "Si", "C", "C", "C", "C", "Ti", "C", "Ti", "Ti", "Ti", "Ti", "Ti", "Ni", "Ni", "Ni", "Ni", "Ni", "Ni", "Ti", "Ti", "Ti", "Ti", "Ti", "Ti", "Ni", "Ni", "Ni", "Ni", "Ni", "Ni", "Ti", "Ti", "Ti", "Ti", "Ti", "Ti", "Ni", "Ni", "Ni", "Ni", "Ni", "Ni"], "cartesian_positions_angstrom": [[0.664, 4.655, -13.604], [0.665, 7.542, -13.537], [0.701, 1.765, -13.542], [-2.682, 4.639, -13.378], [3.469, 6.082, -13.265], [3.541, 3.199, -13.284], [-0.941, 5.991, -12.262], [5.198, 4.698, -12.17], [-0.935, 3.271, -12.175], [-4.618, 4.612, -11.742], [1.564, 3.366, -11.697], [1.52, 5.989, -11.446], [-2.951, 6.172, -10.536], [-2.95, 3.204, -10.575], [-0.184, 7.509, -10.493], [-0.054, 1.808, -10.448], [3.279, 4.559, -10.39], [-0.227, 4.61, -10.295], [-4.596, 4.594, -9.283], [3.12, 3.294, -8.558], [1.53, 6.483, -8.498], [-0.033, 3.26, -8.543], [-3.142, 3.29, -8.447], [-1.605, 2.211, -8.435], [-1.493, 6.571, -8.428], [1.564, 2.307, -8.403], [0.056, 7.665, -8.417], [1.536, 5.393, -6.951], [3.088, 4.331, -6.975], [-0.009, 4.322, -6.972], [1.545, 1.113, -6.894], [-1.522, 5.437, -6.923], [4.599, 5.442, -6.921], [-3.079, 4.373, -6.923], [0.003, 0.031, -6.909], [1.539, 6.523, -5.404], [-0.004, 3.266, -5.399], [-1.534, 6.532, -5.383], [-3.08, 3.267, -5.393], [-1.545, 2.179, -5.382], [3.084, 3.269, -5.402], [1.542, 2.195, -5.367], [0.002, 7.623, -5.388], [-3.079, 4.354, -3.848], [1.539, 5.442, -3.848], [0.0, 0.0, -3.848], [-1.539, 5.442, -3.848], [0.0, 4.354, -3.848], [-1.539, 1.088, -3.848], [3.079, 4.354, -3.848], [1.539, 1.088, -3.848], [-1.539, 6.531, -2.309], [-3.079, 3.265, -2.309], [1.539, 2.177, -2.309], [0.0, 7.619, -2.309], [1.539, 6.531, -2.309], [0.0, 3.265, -2.309], [-1.539, 2.177, -2.309], [3.079, 3.265, -2.309], [-6.157, 4.354, -0.77], [-1.539, 5.442, -0.77], [3.079, 4.354, -0.77], [1.539, 1.088, -0.77], [-3.079, 4.354, -0.77], [1.539, 5.442, -0.77], [0.0, 4.354, -0.77], [-1.539, 1.088, -0.77], [1.539, 2.177, 0.77], [0.0, 7.619, 0.77], [-1.539, 2.177, 0.77], [3.079, 3.265, 0.77], [-1.539, 6.531, 0.77], [-3.079, 3.265, 0.77], [1.539, 6.531, 0.77], [0.0, 3.265, 0.77], [3.079, 4.354, 2.309], [1.539, 1.088, 2.309], [0.0, 4.354, 2.309], [-1.539, 1.088, 2.309], [-6.157, 4.354, 2.309], [-1.539, 5.442, 2.309], [-3.079, 4.354, 2.309], [1.539, 5.442, 2.309], [-1.539, 2.177, 3.848], [3.079, 3.265, 3.848], [1.539, 6.531, 3.848], [0.0, 3.265, 3.848], [1.539, 2.177, 3.848], [0.0, 7.619, 3.848], [-1.539, 6.531, 3.848], [-3.079, 3.265, 3.848], [0.004, 4.356, 5.374], [-1.542, 1.09, 5.401], [-3.078, 4.357, 5.377], [1.539, 5.441, 5.37], [3.082, 4.351, 5.4], [-4.615, 5.446, 5.406], [-0.006, 0.005, 5.39], [-1.538, 5.445, 5.4], [1.528, 6.532, 6.903], [-3.091, 3.249, 6.889], [0.006, 3.255, 6.883], [-0.01, 7.618, 6.934], [-1.535, 6.506, 6.977], [1.546, 2.182, 6.966], [3.101, 3.259, 6.975], [-1.53, 2.191, 6.952], [1.531, 5.426, 8.363], [-3.102, 4.366, 8.387], [0.024, 0.028, 8.435], [-0.006, 4.352, 8.421], [3.087, 4.453, 8.454], [-1.549, 5.375, 8.506], [1.543, 1.132, 8.54], [-1.517, 1.186, 8.537], [-0.006, 7.659, 10.005], [1.32, 2.791, 10.139], [3.109, 3.719, 10.215], [1.476, 5.994, 10.327], [-1.731, 6.396, 10.387], [-1.637, 3.363, 10.329], [-4.462, 4.459, 10.554], [4.767, 4.834, 10.548], [0.074, 4.533, 11.672], [0.051, 1.882, 11.871], [0.065, 7.276, 11.938], [2.612, 4.347, 12.082], [-3.525, 2.88, 12.164], [-3.627, 6.057, 12.227], [-1.903, 4.514, 13.152], [-1.856, 1.597, 13.372], [-1.8, 7.369, 13.474], [-5.187, 4.517, 13.571], [1.043, 5.923, 13.632], [1.005, 3.086, 13.689], [-3.452, 5.895, 14.75], [2.724, 4.479, 14.711], [-3.463, 3.095, 14.711], [-0.97, 3.088, 15.238], [-0.954, 5.819, 15.231], [5.199, 4.541, 15.247], [0.734, 1.586, 16.407], [0.75, 4.487, 16.444], [0.705, 7.407, 16.369], [3.578, 3.027, 16.582], [3.556, 5.956, 16.563], [-2.585, 4.484, 16.635], [-0.895, 5.98, 17.776], [5.267, 4.502, 17.79], [-0.9, 2.982, 17.796], [1.612, 3.009, 18.266], [1.614, 5.979, 18.21], [-4.539, 4.495, 18.277]]}}], "notes_on_the_results": {"notes": ["the search could add or remove atoms at the chemical potentials given, as if from a reservoir, and the interface energy includes what that gained; had the two crystals been their only source, with pure elements left over, the same cells would give 1.87 J/m², or less if those elements reacted in turn"]}, "run_times": ["structure search with the learned potential PET-MAD (153 atoms): 1,107 s on 16 vCPUs (AMD EPYC).", "r²SCAN relaxation in our DFT code (153 atoms): 321 s on 16 vCPUs (AMD EPYC).", "r²SCAN single point in our DFT code (153 atoms): 564 s on 16 vCPUs (AMD EPYC)."]}